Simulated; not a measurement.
{"material": "amorphous Ta₆₈Hf₁₈Y₁₄ oxide", "family": "amorphous high-κ oxides", "design": {"base": "Ta", "second": "Hf", "second_percent": 18, "third": "Y", "third_percent": 14, "fourth": null, "fourth_percent": 0, "nitrogen": 0}, "nominal_atomic_percent": {"Hf": 5.5, "O": 69.42, "Ta": 20.8, "Y": 4.28}, "method": "One cell of this glass, which learned potentials quenched from the melt and DFT then relaxed. One cell's values scatter about the glass's. Springs kept the hot anions from pairing. So fast a quench leaves more disorder than a real glass has, and the composition may really crystallise or unmix. VASP then calculated the cells in r²SCAN+rVV10 at one k-point, without spin. A learned potential proposes how the ions follow a strain or a field, and directions in which it slides are pinned. That can leave one cell's modulus a fifth too high. The moduli are Voigt's averages, an upper bound. Neighbours are counted within 1.32 times the cation's usual distance to its three nearest anions, and their means are over the cations. The mean bond length averages each kind of bond's median. The formation energy is from the elements' crystals and molecules, with no correction. The electrons' responses are plain r²SCAN's. The spectrum is of independent electrons on a finer mesh, with the empty bands raised by HSE06's shift. Tauc's line is fitted where α is 30,000 to 200,000 per cm, and no gap is given where it ends well below the cells' lowest transitions. The index is at 633 nm, from ε∞ in a finite field, with that spectrum's dispersion.", "check_against_measurements": {"summary": "Against measurements on dense films and bulk glasses of oxides and oxynitrides, this method's mean error, and its root-mean-square error in a change, were: density 1% low and 5% (45 cases); Young's modulus 18% low and 21% (29 cases); index 1% high and 3% (34 cases); dielectric constant κ 3% low and 37% (76 cases); Tauc gap 13% low and 23% (31 cases, and 1 with no value). Over amorphous materials of all sorts, they were 1% high and 2% for 50 bond lengths, and 1% high and 13% for 53 coordination numbers. No formation energy or thermal conductivity was compared.", "properties": {"density": {"bar": "met", "least_change_taken_as_resolved": "12%"}, "Young's modulus": {"bar": "missed, with an error in a change of 21% (23% among films), against a bar of 11% and 64% for predicting no change", "least_change_taken_as_resolved": "26%"}, "refractive index": {"bar": "missed, with an error in a change of 4.1% among films, against a bar of 3.5% and 19% for predicting no change", "least_change_taken_as_resolved": "7%"}, "dielectric constant κ": {"bar": "missed, with an error in a change of 37% (45% among films), against a bar of 15% and 90% for predicting no change", "least_change_taken_as_resolved": "57%"}, "Tauc gap": {"bar": "missed, with an error in a change of 23%, against a bar of 9% and 39% for predicting no change", "least_change_taken_as_resolved": "26%"}, "mean bond length": {"bar": "missed, with an error in a change of 2.7% among films, against a bar of 2% and 22% for predicting no change", "least_change_taken_as_resolved": "4%"}, "mean coordination number": {"bar": "missed, with an error in a change of 13% (15% among films), against a bar of 10% and 69% for predicting no change", "least_change_taken_as_resolved": "17%"}}}, "atoms_in_the_cell": {"Hf": 6, "O": 68, "Ta": 20, "Y": 4}, "density_g_per_cm3": 7.856, "youngs_modulus_gpa": 104.425, "mean_coordination": 5.9, "mean_bond_length_angstrom": 2.05, "formation_energy_ev_per_atom": -3.259, "bulk_modulus_gpa": 80.73, "shear_modulus_gpa": 40.651, "failures": [], "structure_from_the_learned_potential": {"cubic_cell_side_angstrom": 11.007, "positions_angstrom": {"Hf": [[6.671, 7.802, 9.803], [7.225, 0.888, 2.248], [7.307, 3.605, 10.558], [1.549, 2.448, 5.482], [7.074, 0.454, 9.903], [5.613, 0.052, 6.265]], "O": [[5.877, 2.592, 2.187], [9.159, 3.552, 9.87], [10.448, 9.129, 3.944], [4.507, 7.587, 10.289], [4.266, 6.604, 5.082], [9.252, 0.721, 2.387], [3.578, 2.365, 8.899], [4.443, 9.475, 5.571], [0.007, 3.505, 6.365], [8.839, 10.666, 5.265], [8.402, 8.483, 10.798], [8.754, 6.983, 2.779], [0.958, 6.34, 5.472], [9.619, 4.845, 3.991], [6.762, 6.828, 5.297], [1.441, 9.038, 5.973], [6.051, 9.712, 9.764], [1.947, 6.781, 9.134], [3.23, 1.292, 4.951], [1.51, 3.224, 3.643], [3.301, 0.213, 10.654], [0.534, 5.72, 2.459], [0.497, 10.818, 0.047], [9.838, 6.083, 0.389], [9.074, 10.921, 10.112], [2.766, 9.662, 1.563], [3.303, 4.389, 1.765], [1.397, 2.24, 0.928], [4.137, 4.969, 8.764], [7.842, 4.417, 1.46], [7.451, 9.835, 2.747], [6.782, 9.298, 6.051], [8.703, 2.961, 7.229], [7.97, 8.464, 8.309], [4.573, 3.759, 4.068], [6.177, 0.082, 0.803], [0.162, 2.238, 9.039], [5.98, 0.78, 4.141], [4.468, 10.821, 7.918], [0.47, 0.608, 5.313], [5.274, 2.033, 6.564], [0.753, 8.051, 0.193], [5.643, 4.685, 0.09], [9.872, 9.227, 1.42], [9.478, 8.128, 6.518], [7.916, 1.871, 0.472], [7.291, 3.935, 4.801], [10.36, 7.919, 9.18], [10.586, 5.466, 8.691], [10.167, 10.499, 7.669], [3.417, 7.638, 7.102], [5.637, 7.394, 7.985], [6.372, 7.931, 0.985], [1.911, 1.125, 7.236], [10.422, 3.542, 1.606], [2.865, 3.642, 6.459], [7.797, 6.079, 9.176], [7.259, 0.138, 7.713], [6.385, 2.273, 9.43], [9.121, 5.576, 6.547], [1.764, 10.07, 8.604], [2.431, 7.835, 3.593], [1.301, 4.921, 0.048], [5.821, 5.712, 2.906], [9.507, 2.058, 4.515], [0.846, 0.009, 2.717], [5.512, 4.733, 6.639], [3.555, 1.233, 2.257]], "Ta": [[5.874, 5.191, 4.852], [3.755, 6.751, 8.784], [9.118, 6.793, 8.023], [10.215, 9.385, 10.548], [4.361, 3.423, 7.479], [1.373, 4.099, 1.937], [9.088, 3.575, 5.387], [9.448, 5.142, 1.999], [8.472, 9.833, 6.929], [3.073, 0.56, 8.799], [2.379, 7.449, 5.356], [0.891, 10.488, 6.983], [2.06, 0.457, 1.276], [10.209, 3.538, 8.229], [4.472, 1.887, 3.757], [0.45, 6.366, 10.302], [5.172, 4.357, 1.84], [8.05, 8.422, 1.753], [10.185, 0.024, 3.916], [5.344, 7.905, 6.154]], "Y": [[9.936, 6.92, 4.801], [0.968, 8.656, 2.311], [4.676, 9.47, 0.564], [10.235, 1.805, 0.1]]}}, "structure_relaxed_by_dft": {"cubic_cell_side_angstrom": 10.904, "positions_angstrom": {"Hf": [[6.55, 7.726, 9.798], [7.007, 1.055, 2.169], [7.294, 3.969, 10.236], [1.697, 2.358, 5.553], [6.873, 0.651, 9.814], [5.002, 0.063, 5.606]], "O": [[5.722, 2.786, 2.166], [9.198, 3.54, 9.83], [10.288, 9.105, 3.864], [4.377, 7.533, 10.279], [4.256, 6.397, 5.217], [9.042, 0.872, 2.312], [3.693, 1.966, 8.905], [4.146, 9.079, 5.161], [0.152, 3.449, 6.322], [8.782, 10.632, 5.291], [8.339, 8.311, 10.707], [8.779, 6.969, 2.791], [1.08, 6.192, 5.565], [9.61, 4.852, 4.009], [6.697, 6.818, 5.47], [1.285, 8.85, 5.82], [6.013, 9.647, 9.76], [1.895, 6.698, 8.993], [3.348, 1.107, 4.832], [2.041, 2.986, 3.584], [3.181, 10.762, 10.465], [0.603, 5.599, 2.494], [0.449, 10.756, 10.801], [9.795, 5.962, 0.417], [8.796, 10.868, 10.207], [2.73, 9.657, 1.748], [3.447, 4.379, 1.811], [1.357, 2.262, 0.862], [4.044, 4.801, 8.741], [7.7, 4.47, 1.439], [7.322, 9.866, 2.671], [6.464, 9.465, 6.03], [8.721, 2.893, 7.189], [7.78, 8.307, 8.197], [4.576, 3.856, 4.208], [5.924, 0.264, 0.767], [0.211, 2.095, 8.986], [5.647, 0.93, 3.811], [4.375, 10.377, 7.553], [0.493, 0.564, 5.25], [5.354, 1.762, 6.588], [0.694, 8.023, 0.157], [5.697, 5.09, 0.028], [9.763, 9.271, 1.35], [9.343, 8.055, 6.459], [7.642, 2.065, 0.341], [7.288, 3.835, 4.727], [10.214, 7.789, 9.07], [10.494, 5.409, 8.594], [9.99, 10.225, 7.84], [3.395, 7.622, 7.116], [5.555, 7.193, 8.018], [6.333, 7.861, 1.05], [1.901, 0.934, 7.149], [10.358, 3.492, 1.729], [3.089, 3.294, 6.588], [7.719, 5.885, 9.15], [7.439, 0.242, 7.908], [6.244, 2.661, 9.134], [9.065, 5.471, 6.458], [1.669, 9.741, 8.416], [2.319, 7.541, 3.479], [1.377, 4.887, 0.072], [5.926, 5.813, 3.063], [9.558, 2.077, 4.438], [0.727, 0.125, 2.577], [5.73, 4.514, 6.78], [3.52, 1.319, 1.867]], "Ta": [[5.849, 5.092, 4.998], [3.734, 6.61, 8.76], [8.994, 6.709, 7.906], [10.03, 9.369, 10.322], [4.649, 3.148, 7.678], [1.471, 4.062, 1.839], [9.055, 3.563, 5.364], [9.372, 5.098, 2.042], [8.24, 9.816, 6.913], [3.076, 0.221, 8.586], [2.454, 7.352, 5.286], [0.716, 10.261, 6.875], [1.978, 0.436, 1.081], [10.245, 3.446, 8.177], [4.074, 2.197, 3.409], [0.452, 6.344, 10.172], [5.349, 4.622, 1.793], [8.025, 8.415, 1.781], [10.048, 0.128, 3.82], [5.281, 7.878, 6.206]], "Y": [[10.039, 6.913, 4.794], [0.924, 8.609, 2.291], [4.638, 9.377, 0.726], [9.993, 1.81, 0.201]]}}, "run_times": ["melt and quench on the learned potential PET-MAD-S 1.6, 6 runs (98 to 102 atoms): 3,745 to 5,703 s each on 4 vCPUs (Intel Xeon).", "r²SCAN+rVV10 relaxation in VASP, 6 runs (98 to 102 atoms): 320 to 2,792 s each on 16 vCPUs (AMD EPYC, Intel Xeon).", "r²SCAN response to a field in VASP, 4 runs (98 to 102 atoms): 1,035 to 2,921 s each on 16 vCPUs (AMD EPYC, Intel Xeon).", "r²SCAN+rVV10 force constants in VASP, 4 runs (98 to 102 atoms): 418 to 856 s each on 16 vCPUs (AMD EPYC).", "r²SCAN+rVV10 elastic constants in VASP, 6 runs (98 to 102 atoms): 650 to 1,613 s each on 16 vCPUs (AMD EPYC, Intel Xeon).", "HSE06 levels in VASP, 4 runs (98 to 102 atoms): 186 to 432 s each on 16 vCPUs (AMD EPYC, Intel Xeon).", "r²SCAN optical spectrum in VASP, 4 runs (98 to 102 atoms): 627 to 836 s each on 16 vCPUs (AMD EPYC, Intel Xeon).", "r²SCAN response to a field in VASP (again, by damped steps, as the Born charges had missed their sum rule) (102 atoms): 5,066 s on 16 vCPUs (AMD EPYC)."]}